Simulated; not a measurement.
{"what": "The least recoil energy that knocks O off a surface, as in sputtering and in the ion step of plasma atomic layer etching", "surface": "bare Ge(100), with buckled dimers (p(2×2)), then modified (added O: 1 in the cell, or 0.8 per nm²)", "kick": "It's given to the O atom, along the outward normal.", "series": "Other records change the material, its ending, the modifier, its coverage, the kicked atoms or the angle.", "method": "Born–Oppenheimer molecular dynamics in plane-wave PAW DFT, with r²SCAN in VASP, a cutoff of 400 eV and no dipole correction. It has a shifted 2×2 mesh, Gaussian smearing of 0.08 eV, whose free energy it follows, and the PAW files Ge, H and O.", "search": "The kicked atoms are given one common velocity, and the rest start still, at 0 K. Velocity Verlet moves them on VASP's forces, with no thermostat and a time step that keeps each move under about 0.1 Å. As bonds stretch, the electrons are solved again from spin-polarised starts, and a lower state is taken. A trial near the threshold then goes back to about where that state became the lower. The energy that it still gains is added to the outward motion of the kicked atoms and their ligands. A trial ends once the leading atom has turned back, or has come clear, with whatever it carries, by 2.5 Å more than the covalent radii's sum and at least 4 Å, or by 0.8 Å less once it's over the whole slab and pulled by under 0.2 eV/Å. One that does neither in 1.6 ps or 700 steps, or that nears the slab's next image, counts as not leaving. One that is clear counts as leaving if it has energy to spare. That is its kinetic energy along the normal, less the binding that remains and the numerical drift of the total energy, of which a hot molecule, or one with atoms that weren't kicked, is charged only its rise's share. The binding comes from the slab and the fragment calculated apart, each neutral and as it stands. Kicks are tried until one that takes it off and one that doesn't lie within 6%. That assumes that a stronger kick never does less, which can fail where the atom runs into others or can take them with it. Where that seemed likely, a weaker kick was tried too.", "limits": "This is one site and one direction, and counts only the first flight. What leaves is taken to be neutral, and the electrons stay in their lowest state that was found. Their total spin is free to change, which a real flight may be too quick for, and would then cost more. There are no vibrations, which would spread the threshold, and no spin–orbit coupling, which would lower it for a heavy open-shell atom. It isn't the ion energy at which sputtering begins, since an ion passes on only part of its energy, and that has to be turned outwards.", "check_against_measurements": "Three thresholds in r²SCAN were checked against electron-beam damage. A threshold's largest part is the energy to free an atom, which was checked by 24 elements' cohesive energies, without zero-point or spin–orbit terms. In r²SCAN those are a mean of 0.36 eV (6%) off, and the differences between elements 0.51 eV (25%), of which 94% have the right sign. The three thresholds meet the marks that were set beforehand, but those differences miss theirs, of 20%, so a comparison between elemental solids is rough. Its bonds to other elements weren't checked.", "slab": "Ge₅₆H₁₆O, over 128 Å². The slab was cut from the bulk crystal, with 7 atomic layers and an H-capped back. The lowest 2 layers and their H are held. Of the surface before its modification: The p(2×2) buckling stands in for the real face's closely related c(4×2). The modified layer is the lowest, in r²SCAN+rVV10 in our DFT code, of those that learned potentials proposed after 4,093 trial structures. A plasma leaves a layer that is less ordered, and often thicker. Its lattice is r²SCAN+rVV10's, from our DFT code. Its free atoms were relaxed in r²SCAN in VASP, to a largest force of 0.02 eV/Å.", "threshold_in_r²SCAN": {"eV": 6.73, "between_eV": [6.669, 7.036], "found": "where the spare energy vanishes, by interpolation", "the_O_leaves_just_above_it_as": "O", "ratio_to_the_frozen_removal_energy": 1.1}, "the_kicked_atoms": {"about": "In r²SCAN, before the kick. Bonds are judged by distance, up to 1.25 times the covalent radii's sum, but none is counted between a compound's cations, and only one for an H on a non-metal. Bader's charges scatter by about 0.1 e between like atoms, and divide a bond between the host's own atoms unreliably.", "kicked_mass_Da": 16.0, "depth_of_the_O_under_the_highest_atom_Å": 0.0, "bonds_to_the_rest_Å": {"O–Ge": [1.76, 1.86]}, "Bader_charges_e": {"the_kicked_O": -1.17, "mean_of_the_atoms_that_hold_it": {"Ge": 0.67}}, "the_slab's_gap_on_these_k_points_eV": 0.55}, "frozen_removal_energy": {"about": "The energy to take the kicked atoms far away with every atom frozen, theirs and the slab's, as single points on the r²SCAN structure. The slab and the free atoms are each neutral, and each the lowest that a few starting spins led to. The other methods start from r²SCAN's electronic states, and only rVV10 has long-range dispersion. Nothing relaxes, so it's more than a desorption energy.", "eV": {"r²SCAN": 6.13, "r²SCAN+rVV10": 6.18, "PBEsol": 6.55, "RPBE": 5.65, "HSE06": 5.88}, "the_methods": "agree that it costs energy", "spread_eV": 0.9, "spread_%_of_r²SCAN's": 14.7, "moments_in_r²SCAN_μB": {"free O": 2, "the slab that is left": 0.0}}, "trials_in_r²SCAN": [{"kick_eV": 6.669, "outcome": "O comes clear, but would fall back", "after_fs": 114, "steps_calculated": 56, "highest_rise_Å": 3.65, "kinetic_energy_along_the_normal_eV": 0.11, "binding_that_remains_eV": 0.15, "spare_eV": -0.08, "gained_by_changes_of_spin_state_eV": 0.08, "drift_of_the_total_energy_%_of_the_kick": 0.6}, {"kick_eV": 7.036, "outcome": "O leaves", "after_fs": 85, "steps_calculated": 44, "highest_rise_Å": 3.59, "kinetic_energy_along_the_normal_eV": 0.47, "binding_that_remains_eV": 0.16, "spare_eV": 0.42, "gained_by_changes_of_spin_state_eV": 0.01, "drift_of_the_total_energy_%_of_the_kick": -1.6}, {"kick_eV": 8.885, "outcome": "O leaves", "after_fs": 45, "steps_calculated": 37, "highest_rise_Å": 3.21, "kinetic_energy_along_the_normal_eV": 2.76, "binding_that_remains_eV": 0.17, "spare_eV": 2.54, "gained_by_changes_of_spin_state_eV": 0.17, "drift_of_the_total_energy_%_of_the_kick": 0.6}], "the_slowest_flight_that_left": {"about": "In r²SCAN, after the kick of 7.036 eV. The rise, the kinetic energy and the pull are along the normal, for the centre of mass of the kicked atoms with any ligands that hung on them, less any that have broken away. Their moment is that within the PAW spheres, which hold only part of it.", "columns": ["fs", "rise_Å", "kinetic_energy_eV", "the_cell's_potential_energy_eV", "pull_back_eV_per_Å", "moment_μB"], "rows": [[5.98, 0.54, 6.03, 1.0, 3.35, 0.0], [12.84, 1.07, 3.9, 3.06, 4.35, 0.0], [20.2, 1.5, 2.15, 4.66, 3.27, 0.58], [32.3, 2.03, 1.24, 5.21, 1.0, 1.25], [47.17, 2.55, 0.85, 5.37, 0.59, 1.37], [64.37, 3.06, 0.61, 5.37, 0.35, 1.4], [82.37, 3.52, 0.48, 5.57, 0.23, 1.43]], "hardest_pull_eV_per_Å": 4.36, "at_a_rise_of_Å": 1.15, "as_O_comes_clear": {"angle_from_the_normal_deg": 25, "kinetic_energy_of_its_sideways_motion_eV": 0.11, "kinetic_energy_of_the_slab_eV": 0.7, "largest_move_of_an_atom_of_the_slab_Å": 0.65}}, "least_energy_of_a_particle_that_could_give_the_kick": {"about": "By the kinematics of one elastic head-on collision, from the r²SCAN threshold. They hold only for one direct hit from behind the atom, as by an electron that has crossed a thin foil, and aren't thresholds for a plasma's ions.", "an_ion_eV": {"He": 10.5, "Ne": 6.82, "Ar": 8.24, "Kr": 12.5, "Xe": 17.4}, "an_electron_keV": 46.9}, "tests_of_the_method": {"The frozen removal energy in r²SCAN on a Γ-centred 3×3 mesh": {"eV": 6.12, "difference_eV": -0.01, "difference_%": -0.1}, "The frozen removal energy in r²SCAN with harder or semicore PAW files at 600 eV": {"eV": 6.15, "difference_eV": 0.02, "difference_%": 0.2}}, "structure": {"about": "In Å, with atoms counted from 0.", "cell": [[11.313, 0.0, 0.0], [0.0, 11.313, 0.0], [0.0, 0.0, 23.9]], "symbols": ["Ge", "Ge", "Ge", "Ge", "Ge", "Ge", "Ge", "Ge", "Ge", "Ge", "Ge", "Ge", "Ge", "Ge", "Ge", "Ge", "H", "H", "H", "H", "H", "H", "H", "H", "H", "H", "H", "H", "H", "H", "H", "H", "Ge", "Ge", "Ge", "Ge", "Ge", "Ge", "Ge", "Ge", "Ge", "Ge", "Ge", "Ge", "Ge", "Ge", "Ge", "Ge", "Ge", "Ge", "Ge", "Ge", "Ge", "Ge", "Ge", "Ge", "Ge", "Ge", "Ge", "Ge", "Ge", "Ge", "Ge", "Ge", "Ge", "Ge", "Ge", "Ge", "Ge", "Ge", "Ge", "Ge", "O"], "positions": [[8.485, 5.657, 2.938], [0.0, 8.485, 2.938], [8.485, 0.0, 2.938], [0.0, 2.828, 2.938], [2.828, 5.657, 2.938], [5.657, 8.485, 2.938], [2.828, 0.0, 2.938], [5.657, 2.828, 2.938], [9.899, 4.243, 4.352], [1.414, 7.071, 4.352], [9.899, 9.899, 4.352], [1.414, 1.414, 4.352], [4.243, 4.243, 4.352], [7.071, 7.071, 4.352], [4.243, 9.899, 4.352], [7.071, 1.414, 4.352], [7.63, 4.815, 2.007], [9.34, 6.498, 2.007], [0.842, 9.34, 2.007], [10.472, 7.63, 2.007], [7.648, 10.459, 2.0], [9.322, 0.855, 2.0], [10.459, 1.992, 2.0], [0.855, 3.665, 2.0], [1.992, 4.802, 2.0], [3.665, 6.511, 2.0], [4.802, 7.648, 2.0], [6.511, 9.322, 2.0], [1.974, 10.472, 2.007], [3.683, 0.842, 2.007], [4.815, 1.974, 2.007], [6.498, 3.683, 2.007], [0.007, 5.65, 5.767], [2.855, 8.45, 5.766], [11.306, -0.003, 5.766], [2.784, 2.873, 5.764], [5.66, 5.664, 5.766], [8.442, 8.528, 5.775], [5.667, 11.303, 5.768], [8.52, 2.802, 5.766], [1.391, 4.266, 7.269], [4.269, 7.059, 7.238], [1.412, 9.861, 7.128], [4.219, 1.437, 7.091], [7.109, 4.245, 7.129], [9.882, 7.089, 7.111], [7.049, 9.92, 7.282], [9.911, 1.387, 7.238], [2.865, 5.654, 8.701], [5.649, 8.468, 8.724], [2.827, 0.0, 8.489], [5.657, 2.83, 8.49], [8.503, 5.69, 8.551], [11.281, 8.467, 8.551], [8.502, 0.007, 8.725], [0.001, 2.792, 8.701], [4.206, 4.086, 10.079], [7.191, 7.123, 10.126], [4.098, 9.869, 10.072], [7.1, 1.558, 10.072], [9.712, 4.106, 10.06], [1.55, 7.257, 10.06], [9.846, 9.779, 10.126], [1.569, 1.449, 10.077], [6.338, 4.96, 10.85], [8.663, 8.306, 11.904], [4.96, 0.696, 10.861], [8.005, 3.256, 11.715], [10.989, 5.981, 10.947], [2.4, 8.965, 11.715], [0.695, 10.632, 10.849], [3.263, 2.391, 11.698], [9.98, 6.992, 11.973]], "held_atoms": [0, 1, 2, 3, 4, 5, 6, 7, 8, 9, 10, 11, 12, 13, 14, 15, 16, 17, 18, 19, 20, 21, 22, 23, 24, 25, 26, 27, 28, 29, 30, 31], "kicked_atoms": [72], "direction_of_the_kick": [0, 0, 1], "moves_of_over_0.2_Å_by_the_end_of_the_trial_at_7.036_eV": {"Ge 65": [0.37, -0.37, 0.12], "Ge 68": [-0.39, 0.39, 0.36], "O 72": [-0.36, 0.35, 3.59]}}, "run_times": ["r²SCAN relaxation in VASP (73 atoms): 511 s on 32 vCPUs (AMD EPYC).", "single point in VASP (r²SCAN), 9 runs (72 to 73 atoms): 84 to 901 s each on 32 vCPUs (AMD EPYC, Intel Xeon).", "single points of a free atom or molecule in VASP, in several spin states (r²SCAN), 2 runs (1 atoms): 37 to 46 s each on 16 vCPUs (AMD EPYC).", "a leg of a r²SCAN trajectory in VASP, 6 runs (73 atoms): 2,594 to 5,624 s each on 32 vCPUs (AMD EPYC, Intel Xeon).", "single points in VASP (r²SCAN, r²SCAN+rVV10, PBEsol, RPBE), 2 runs (72 to 73 atoms): 161 to 292 s each on 32 vCPUs (AMD EPYC).", "single points of a free atom or molecule in VASP, in several spin states (r²SCAN, r²SCAN+rVV10, PBEsol, RPBE) (1 atoms): 45 s on 16 vCPUs (AMD EPYC).", "r²SCAN single point in VASP, with Bader's charges by critic2 (73 atoms): 91 s on 32 vCPUs (AMD EPYC).", "single points in VASP (r²SCAN, HSE06), 2 runs (72 to 73 atoms): 689 to 899 s each on 32 vCPUs (Intel Xeon).", "single points of a free atom or molecule in VASP, in several spin states (r²SCAN, HSE06) (1 atoms): 55 s on 16 vCPUs (AMD EPYC)."]}